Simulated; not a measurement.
{"material": "amorphous Hf₅₆Al₄₄ oxide", "family": "amorphous high-κ oxides", "design": {"base": "Al", "second": "Hf", "second_percent": 56, "third": null, "third_percent": 0, "fourth": null, "fourth_percent": 0, "nitrogen": 0}, "nominal_atomic_percent": {"Al": 15.83, "Hf": 20.14, "O": 64.03}, "method": "One cell of this glass, which learned potentials quenched from the melt and DFT then relaxed. One cell's values scatter about the glass's. Springs kept the hot anions from pairing. So fast a quench leaves more disorder than a real glass has, and the composition may really crystallise or unmix. VASP then calculated the cells in r²SCAN+rVV10 at one k-point, without spin. A cell counts as relaxed if no force is over 0.15 eV/Å. A learned potential proposes how the ions follow a strain or a field, and directions in which it slides are pinned. That can leave one cell's modulus a fifth too high. The moduli are Voigt's averages, an upper bound. Neighbours are counted within 1.32 times the cation's usual distance to its three nearest anions, and their means are over the cations. The mean bond length averages each kind of bond's median. The formation energy is from the elements' crystals and molecules, whose runs had their own cutoff and k-meshes, with no correction. The electrons' responses are plain r²SCAN's. The spectrum is of independent electrons on a finer mesh, with the empty bands raised by HSE06's shift. Tauc's line is fitted where α is 30,000 to 200,000 per cm, and no gap is given where it ends well below the cells' lowest transitions. The index is at 633 nm, from ε∞ in a finite field, with that spectrum's dispersion.", "check_against_measurements": {"summary": "Against measurements on dense films and bulk glasses of oxides and oxynitrides, this method's mean error, and its root-mean-square error in a change, were: density 1% low and 5% (45 cases); Young's modulus 18% low and 21% (29 cases); index 1% high and 3% (34 cases); dielectric constant κ 3% low and 37% (76 cases); Tauc gap 13% low and 23% (31 cases, and 1 with no value). Over amorphous materials of all sorts, they were 1% high and 2% for 50 bond lengths, and 1% high and 13% for 53 coordination numbers. No formation energy or thermal conductivity was compared.", "properties": {"density": {"bar": "met", "least_change_taken_as_resolved": "12%"}, "Young's modulus": {"bar": "missed, with an error in a change of 21% (23% among films), against a bar of 11% and 64% for predicting no change", "least_change_taken_as_resolved": "26%"}, "refractive index": {"bar": "missed, with an error in a change of 4.1% among films, against a bar of 3.5% and 19% for predicting no change", "least_change_taken_as_resolved": "7%"}, "dielectric constant κ": {"bar": "missed, with an error in a change of 37% (45% among films), against a bar of 15% and 90% for predicting no change", "least_change_taken_as_resolved": "57%"}, "Tauc gap": {"bar": "missed, with an error in a change of 23%, against a bar of 9% and 39% for predicting no change", "least_change_taken_as_resolved": "26%"}, "mean bond length": {"bar": "missed, with an error in a change of 2.7% among films, against a bar of 2% and 22% for predicting no change", "least_change_taken_as_resolved": "4%"}, "mean coordination number": {"bar": "missed, with an error in a change of 13% (15% among films), against a bar of 10% and 69% for predicting no change", "least_change_taken_as_resolved": "17%"}}}, "atoms_in_the_cell": {"Al": 16, "Hf": 21, "O": 66}, "density_g_per_cm3": 7.237, "youngs_modulus_gpa": 141.789, "mean_coordination": 5.649, "mean_bond_length_angstrom": 2.002, "formation_energy_ev_per_atom": -3.522, "static_dielectric_constant": 14.38, "refractive_index": 1.942, "tauc_gap_ev": 5.749, "bulk_modulus_gpa": 117.003, "shear_modulus_gpa": 54.617, "electronic_dielectric_constant": 3.679, "hse06_gap_between_levels_at_gamma_ev": 5.433, "failures": [], "structure_from_the_learned_potential": {"cubic_cell_side_angstrom": 10.655, "positions_angstrom": {"Al": [[5.259, 2.914, 3.852], [1.001, 9.649, 9.918], [10.122, 2.342, 10.506], [6.933, 1.881, 6.374], [3.071, 4.936, 7.315], [0.11, 2.04, 3.101], [6.539, 9.532, 7.168], [3.605, 1.911, 6.3], [7.825, 2.45, 3.232], [1.717, 2.403, 8.518], [6.133, 4.884, 5.948], [10.053, 2.01, 5.91], [4.995, 1.325, 8.67], [8.951, 4.864, 4.773], [0.784, 9.284, 2.469], [9.734, 0.667, 8.086]], "Hf": [[7.798, 3.716, 8.741], [8.467, 10.227, 4.45], [5.437, 3.194, 0.392], [8.711, 7.28, 6.802], [5.375, 6.373, 8.83], [1.535, 7.317, 4.78], [5.562, 8.312, 4.479], [5.869, 0.075, 2.292], [4.092, 5.882, 3.044], [2.718, 5.037, 10.419], [7.084, 5.578, 1.783], [8.975, 10.595, 1.108], [1.15, 10.029, 6.385], [6.461, 9.151, 10.167], [1.313, 7.234, 7.981], [8.667, 6.906, 10.063], [1.196, 4.119, 4.986], [2.746, 1.343, 0.715], [2.91, 0.306, 3.795], [0.167, 5.676, 2.262], [3.356, 8.505, 0.481]], "O": [[0.939, 2.082, 4.807], [7.641, 8.437, 8.174], [1.375, 9.448, 4.39], [7.003, 3.669, 6.837], [3.889, 2.056, 4.458], [5.273, 4.7, 1.876], [2.774, 3.527, 6.239], [3.265, 3.385, 0.766], [2.114, 4.096, 8.674], [7.483, 5.793, 8.522], [1.473, 1.09, 2.429], [9.583, 3.637, 9.516], [4.026, 0.952, 2.196], [5.116, 4.568, 4.498], [9.95, 3.835, 5.842], [1.751, 5.824, 6.371], [9.253, 1.847, 4.225], [6.704, 6.913, 0.061], [0.352, 3.792, 3.026], [4.564, 1.423, 10.432], [0.783, 7.516, 2.795], [8.116, 4.316, 3.248], [2.179, 5.44, 3.701], [6.309, 2.523, 9.244], [5.257, 1.716, 6.902], [4.81, 4.835, 9.876], [3.237, 1.645, 8.154], [5.898, 10.385, 8.594], [9.075, 6.205, 1.284], [2.312, 8.433, 6.76], [7.796, 0.722, 2.75], [2.561, 9.356, 2.124], [3.644, 7.443, 4.308], [1.632, 7.99, 9.862], [7.286, 4.21, 0.282], [7.715, 5.814, 5.648], [3.082, 6.27, 8.622], [0.194, 9.753, 0.784], [9.813, 9.878, 2.959], [8.556, 1.864, 7.343], [0.946, 5.272, 0.539], [9.988, 6.827, 8.523], [4.739, 8.121, 9.519], [0.466, 1.722, 7.474], [8.49, 8.788, 0.011], [6.948, 9.277, 3.34], [10.378, 5.875, 4.437], [9.376, 0.843, 9.833], [1.166, 2.022, 10.172], [3.39, 6.556, 1.182], [9.884, 0.104, 6.065], [0.268, 9.882, 8.34], [5.619, 8.249, 6.435], [8.207, 8.473, 5.385], [6.991, 0.143, 0.522], [4.855, 5.424, 7.055], [5.978, 6.778, 3.131], [0.004, 7.86, 6.283], [4.681, 10.015, 3.986], [9.716, 1.933, 1.531], [6.1, 2.401, 2.292], [2.606, 10.292, 10.248], [7.121, 0.088, 6.017], [6.737, 2.374, 4.662], [2.747, 0.4, 5.894], [5.164, 9.187, 1.12]]}}, "structure_relaxed_by_dft": {"cubic_cell_side_angstrom": 10.631, "positions_angstrom": {"Al": [[5.245, 2.904, 3.822], [0.994, 9.61, 9.894], [10.092, 2.365, 10.495], [6.911, 1.875, 6.355], [3.062, 4.923, 7.295], [0.103, 2.026, 3.103], [6.54, 9.496, 7.159], [3.6, 1.907, 6.308], [7.816, 2.448, 3.209], [1.704, 2.41, 8.509], [6.113, 4.866, 5.915], [10.024, 1.997, 5.905], [4.984, 1.305, 8.664], [8.928, 4.851, 4.756], [0.801, 9.282, 2.475], [9.7, 0.655, 8.078]], "Hf": [[7.77, 3.72, 8.716], [8.44, 10.207, 4.434], [5.425, 3.187, 0.372], [8.677, 7.25, 6.79], [5.347, 6.387, 8.763], [1.552, 7.31, 4.777], [5.584, 8.287, 4.491], [5.843, 0.081, 2.281], [4.081, 5.876, 3.033], [2.728, 5.035, 10.391], [7.058, 5.584, 1.761], [8.957, 10.565, 1.11], [1.143, 10.021, 6.373], [6.46, 9.131, 10.149], [1.294, 7.204, 7.955], [8.651, 6.888, 10.036], [1.196, 4.106, 4.973], [2.739, 1.327, 0.715], [2.909, 0.316, 3.806], [0.163, 5.67, 2.269], [3.353, 8.488, 0.471]], "O": [[0.941, 2.053, 4.802], [7.657, 8.443, 8.177], [1.376, 9.443, 4.379], [6.984, 3.662, 6.815], [3.88, 2.062, 4.469], [5.256, 4.691, 1.858], [2.753, 3.507, 6.241], [3.267, 3.366, 0.734], [2.087, 4.108, 8.652], [7.464, 5.804, 8.47], [1.452, 1.065, 2.425], [9.567, 3.646, 9.476], [4.014, 0.996, 2.222], [5.104, 4.558, 4.466], [9.922, 3.818, 5.825], [1.741, 5.804, 6.353], [9.227, 1.825, 4.223], [6.686, 6.905, 0.044], [0.361, 3.778, 3.03], [4.576, 1.379, 10.436], [0.796, 7.51, 2.794], [8.109, 4.304, 3.227], [2.179, 5.426, 3.686], [6.287, 2.511, 9.212], [5.247, 1.706, 6.899], [4.811, 4.834, 9.828], [3.232, 1.661, 8.17], [5.891, 10.353, 8.574], [9.051, 6.202, 1.289], [2.285, 8.407, 6.728], [7.773, 0.715, 2.747], [2.577, 9.359, 2.115], [3.656, 7.424, 4.315], [1.623, 7.953, 9.84], [7.273, 4.219, 0.247], [7.683, 5.797, 5.615], [3.089, 6.268, 8.586], [0.203, 9.729, 0.788], [9.803, 9.867, 2.963], [8.531, 1.847, 7.32], [0.954, 5.247, 0.555], [9.96, 6.788, 8.496], [4.72, 8.118, 9.498], [0.47, 1.695, 7.463], [8.492, 8.767, 0.031], [6.938, 9.25, 3.313], [10.358, 5.858, 4.429], [9.354, 0.859, 9.821], [1.156, 2.027, 10.166], [3.386, 6.546, 1.171], [9.846, 0.091, 6.054], [0.251, 9.848, 8.328], [5.615, 8.176, 6.474], [8.124, 8.45, 5.387], [6.988, 0.146, 0.52], [4.83, 5.38, 7.019], [5.971, 6.774, 3.118], [10.615, 7.84, 6.262], [4.673, 9.976, 3.98], [9.67, 1.953, 1.544], [6.106, 2.405, 2.267], [2.596, 10.264, 10.202], [7.082, 0.08, 5.993], [6.719, 2.363, 4.639], [2.763, 0.39, 5.911], [5.151, 9.174, 1.116]]}}, "run_times": ["melt and quench on the learned potential PET-MAD-S 1.6, 6 runs (100 to 103 atoms): 4,019 to 4,903 s each on 4 vCPUs (Intel Xeon).", "r²SCAN+rVV10 relaxation in VASP, 6 runs (100 to 103 atoms): 232 to 485 s each on 16 vCPUs (AMD EPYC, Intel Xeon).", "r²SCAN response to a field in VASP, 4 runs (100 to 103 atoms): 766 to 1,653 s each on 16 vCPUs (AMD EPYC, Intel Xeon).", "r²SCAN+rVV10 force constants in VASP, 4 runs (100 to 103 atoms): 515 to 827 s each on 16 vCPUs (AMD EPYC, Intel Xeon).", "r²SCAN+rVV10 elastic constants in VASP, 6 runs (100 to 103 atoms): 650 to 1,843 s each on 16 vCPUs (AMD EPYC, Intel Xeon).", "HSE06 levels in VASP, 4 runs (100 to 103 atoms): 132 to 432 s each on 16 vCPUs (AMD EPYC, Intel Xeon).", "r²SCAN optical spectrum in VASP, 4 runs (100 to 103 atoms): 606 to 809 s each on 16 vCPUs (AMD EPYC)."]}